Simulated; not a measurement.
{"formula": "BaCu2SiSe4", "space_group": "I222", "property": "orbital make-up of the electronic states", "method": {"name": "r²SCAN+rVV10, with Löwdin's projections of the states", "program": "our DFT code", "known_error": "In our tests on 61 crystals, our DFT code and VASP agreed within 0.05 eV on a centre and 1 point on a share nine times in ten, but another choice of orbitals often changes a share by 10 to 60% of itself, and typically moves a centre by 0.1 eV, or by 0.3 for an early metal's d and 0.7 for a metal's p."}, "notes": ["Our DFT code projects the states on free atoms' orbitals, made orthogonal by Löwdin's method, and our own script averages over energy, so counts and shares are approximate.", "A shell's centre is the mean energy of the middle 80% of its filled states, over all its element's atoms, and its marks are the means around their 10% and 90% points. Its count includes its share of the bonds, so a formally empty shell has one too.", "Energies are from the valence-band top, and states are counted down to −12 eV, or −17 for Ba 5p, Si 3p and Se 4p. A shell may have gaps between its marks, so its centre is a mean and needn't be a level. Weight in a distant band can pull a mark far out, and the centre too.", "The shares of the highest filled and the lowest empty state are means over any states that are degenerate with them. Those within 0.3 eV can differ, since a flatter band nearby can outweigh that state.", "The empty d shell of Ba is projected on for the shares, and not for the counts.", "The d shell of Ba is wide enough to take in part of the neighbours' states, so its weight in the filled states can be too high.", "These states are calculated without spin–orbit coupling, which would split Ba 5p and Se 4p.", "The remaining notes are on the crystal's structure and ground state.", "r²SCAN+rVV10 puts Cu's and Ag's filled d levels too high, so such a compound's gap is typically 0.6 to 1.1 eV too narrow, and can close."], "caution": "Some of these results are doubtful; see the notes after them.", "structure": {"cell": {"a": 6.44, "b": 7.485, "c": 8.227}, "sites": [["Ba", "2a", 0, 0, 0], ["Cu", "4j", 0, 0.5, 0.158], ["Si", "2c", 0, 0, 0.5], ["Se", "8k", 0.2053, 0.1764, 0.6606]], "relaxed_in": "r²SCAN+rVV10", "starting_structure": "a calculated one, made by putting other elements into a structure from the Materials Project or the Crystallography Open Database and relaxing it with the learned potential PET-OMat"}, "values": {"filled_shells": {"Ba 5p": {"electrons_per_atom": 6.0, "centre_eV": -13.65, "lower_mark_eV": -14.4, "upper_mark_eV": -13.2}, "Cu 3d": {"electrons_per_atom": 9.8, "centre_eV": -2.22, "lower_mark_eV": -3.6, "upper_mark_eV": -1.5}, "Si 3p": {"electrons_per_atom": 2.3, "centre_eV": null, "lower_mark_eV": null, "upper_mark_eV": -3.5}, "Se 4p": {"electrons_per_atom": 4.8, "centre_eV": -3.72, "lower_mark_eV": -6.3, "upper_mark_eV": -1.6}}, "shares_within_0.3_eV_of_the_valence_band_top_percent": {"Cu 3d": 44, "Se 4p": 42, "Si 3p": 1, "Ba 5d": 1, "the rest": 12}, "shares_within_0.3_eV_of_the_conduction_band_bottom_percent": {"Ba 5d": 30, "Se 4p": 25, "Cu 3d": 3, "Si 3p": 1, "the rest": 40}, "shares_of_the_highest_filled_state_percent": {"Se 4p": 46, "Cu 3d": 43, "the rest": 12}, "shares_of_the_lowest_empty_state_percent": {"Ba 5d": 32, "Se 4p": 24, "Cu 3d": 4, "the rest": 40}}, "ground_state": {"method": "r²SCAN+rVV10", "program": "our DFT code", "energy_above_hull_meV_per_atom": 52, "magnetic_order": "none"}, "notes_on_the_results": {"notes": ["Part of Si 3p lies far down, among the s bands, which pull its lower mark down to −14.2 eV, and can pull its centre too, which comes out at −7.28 eV, so neither is given as a value.", "The highest energy at which Ba 5p holds most of the states is −12.98 eV, and the next band begins 4.55 eV above that.", "The rest of the states lies in shells that aren't named, such as most elements' outer s, or in no orbital, as between the atoms. At the conduction-band bottom it is so large that the named shells are a poor description. Most metals' empty p shells aren't projected on, so their neighbours' counts and shares take in part of that weight.", "The remaining notes are on the crystal's structure and ground state.", "Another structure of this formula, one from our own calculations in space group Ama2, lies 41 meV per atom below the crystal."]}, "run_times": {"this_property": ["Our DFT code, r²SCAN+rVV10 single point with density of states, 2 runs (8 atoms, 6×6×6 k-mesh, 12×12×12 k-mesh for the density of states): 42 s each on 16 vCPUs (AMD EPYC).", "Of these, the runs added for the analysis of the shells (methods run: r²SCAN+rVV10) used 11 vCPU-minutes.", "Of these, the runs added for the analysis of the band edges (methods run: r²SCAN+rVV10) used 11 vCPU-minutes.", "A calculation may also rest on runs that weren't added for it."]}}